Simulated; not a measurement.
{"formula": "Ag2AtF·H2O", "space_group": "P2_1", "property": "relaxed structure and formation energy", "method": {"name": "r²SCAN+rVV10", "program": "our DFT code", "known_error": "On layered crystals in our tests, it missed measured formation enthalpies by 0.08 eV per atom and volumes by 1.9% on average."}, "notes": ["A learned potential took the relaxation's first steps, and DFT finished it. No distortion of lower symmetry was looked for, except any that an order of spins or orbitals brings, so the crystal may be unstable against one.", "The values with spin–orbit coupling rest on a further run, with no atom moved. All the others leave it out. In our tests on six compounds, our DFT code and VASP differed by 0.01 eV per atom on average in the coupling's effect on the formation energy.", "The hull is built from a list of measured and predicted phases of these elements, in the same method. Most of those were relaxed by a learned potential and then loosely by DFT, which in a few left the potential's cell as it was.", "The formation energy leaves out zero-point energy, which matters with so much hydrogen.", "A label such as Ag1 counts that element's sites, in the structure's order.", "Our list of phases has no other structure of this formula, so none was compared.", "Nearly all the compounds of At from which the hull is built are copies of like elements' compounds, so a missing competing phase is likelier than usual.", "Spin–orbit coupling, left out unless a result names it, is strong in At. In our r²SCAN tests it raised four astatides' formation energies by 0.2 eV per At atom, lowered KAtF₄'s by as much, and narrowed the astatides' gaps by up to 0.9 eV.", "Astatine has no stable isotope, so this crystal is radioactive.", "Its two gaps alone don't show whether spin–orbit coupling has inverted the bands.", "r²SCAN+rVV10 puts Cu's and Ag's filled d levels too high, so such a compound's gap is typically 0.6 to 1.1 eV too narrow, and can close.", "With spin–orbit coupling a gap in r²SCAN+rVV10 is usually too narrow, unless the bands are inverted, so it needn't be nearer the real one than the gap without."], "caution": "Some of these results are doubtful; see the notes after them.", "values": {"formation_energy_eV_per_atom": -0.865, "energy_above_hull_meV_per_atom": 0, "band_gap_eV": 0.91, "gap_is_direct": true, "least_direct_gap_eV": 0.91, "density_g_per_cm3": 6.82, "volume_Å3_per_atom": 16.1, "magnetic_order": "none", "formation_energy_with_spin_orbit_eV_per_atom": -0.842, "band_gap_with_spin_orbit_eV": 0.55, "least_direct_gap_with_spin_orbit_eV": 0.56, "dimensions_of_bonding": 3, "is_polar": true, "nearest_neighbours_Å": {"O–H": 0.99, "H–F": 1.55, "Ag–O": 2.31, "Ag–F": 2.33, "Ag–At": 2.85}, "neighbours": {"Ag1": "1 O at 2.31 Å, 1 F at 2.39 Å (O–Ag–F 78°), 2 Ag at 2.82 and 2.92 Å and 3 At (1 at 2.85, 1 at 3.02 and 1 at 3.52 Å) [1 more At at 4.19 Å]", "Ag2": "1 F at 2.33 Å, 1 O at 2.42 Å (F–Ag–O 77°), 2 Ag at 2.82 and 2.92 Å and 3 At (1 at 2.93, 1 at 3.05 and 1 at 3.22 Å)", "O": "2 H at 0.99 and 1.00 Å (109° apart) and 2 Ag at 2.31 and 2.42 Å (Ag–O–Ag 102°)", "H1 and H2": "1 O at 0.99 to 1.00 Å, facing 1 F at 1.55 to 1.59 Å (O–H···F 166 to 174°)", "At": "6 Ag at 2.85 to 3.52 Å", "F": "2 H at 1.55 and 1.59 Å (bonded to other atoms) and 2 Ag at 2.33 and 2.39 Å (Ag–F–Ag 102°)"}, "lowest_mixture_of_other_formulas": [{"formula": "(H3O)F", "space_group": "Pnma", "share_of_atoms": 0.325, "formation_energy_eV_per_atom": -1.363, "structure_is_from": "the Materials Project"}, {"formula": "AgAt", "space_group": "P6_3mc", "share_of_atoms": 0.26, "formation_energy_eV_per_atom": -0.152, "structure_is_by_analogy": true}, {"formula": "Ag2F", "space_group": "P-3m1", "share_of_atoms": 0.234, "formation_energy_eV_per_atom": -0.858, "structure_is_from": "the Materials Project"}, {"formula": "H2O", "space_group": "R-3", "share_of_atoms": 0.13, "formation_energy_eV_per_atom": -1.067, "structure_is_from": "the Materials Project"}, {"formula": "At3O8H", "space_group": "P2_1/c", "share_of_atoms": 0.052, "formation_energy_eV_per_atom": -0.511, "structure_is_by_analogy": true}], "energy_above_that_mixture_meV_per_atom": -17}, "structure": {"cell": {"a": 4.716, "b": 7.906, "c": 6.086, "beta": 96.77}, "sites": [["Ag", "2a", -0.0144, 0, 0.2108], ["Ag", "2a", 0.0708, 0.1328, 0.7944], ["O", "2a", 0.2494, 0.4807, 0.4775], ["H", "2a", 0.2886, 0.3582, 0.4612], ["H", "2a", 0.434, 0.5436, 0.4974], ["At", "2a", 0.3529, 0.8044, -0.0304], ["F", "2a", 0.2969, 0.1575, 0.4748]], "relaxed_in": "r²SCAN+rVV10", "before_relaxation": {"source": "a guess, made by putting other elements into another crystal's structure, with its cell estimated from like compounds, by learned potentials and a fit to DFT's volumes", "space_group": "P2_1", "cell": {"a": 4.809, "b": 7.811, "c": 6.387, "beta": 90.88}, "sites": [["Ag", "2a", 0.013, 0, 0.2176], ["Ag", "2a", 0.0178, 0.007, 0.7886], ["O", "2a", 0.2598, 0.4189, 0.4968], ["H", "2a", 0.2944, 0.2931, 0.4978], ["H", "2a", 0.4409, 0.481, 0.4971], ["At", "2a", 0.3685, 0.7467, 0.0006], ["F", "2a", 0.2938, 0.0936, 0.5034]]}}, "notes_on_the_results": {"notes": ["The crystal's relaxation moved far from the starting structure.", "The crystal's strongest bonds, judged by their lengths, formed layers before its relaxation, and now form a three-dimensional network. A bond that joins them, Ag–At, has shortened from 3.73 to 3.22 Å.", "The formation energy is relative to fcc Ag, O₂ molecules, H₂ molecules, solid At₂ (a calculated form, as the solid has never been made) and F₂ molecules.", "No moments survive from a start with parallel spins.", "The band gap is direct, at Γ."]}, "run_times": {"relaxation_and_ground_state": ["The learned potential PET-MAD, first guess at the structure, which DFT may not use (14 atoms): 10 s on 4 vCPUs (AMD EPYC).", "Our DFT code, r²SCAN+rVV10 single point, 2 runs (14 atoms): 53 s (48 k-points) and 2.4 min (40 k-points, spin-polarised) on 4 vCPUs (Intel Xeon).", "Our DFT code, r²SCAN+rVV10 single point, 2 runs (14 atoms): 21 s (168 k-points) and 31 s (192 k-points) on 16 vCPUs (Intel Xeon).", "Our DFT code, r²SCAN+rVV10 relaxation, unconverged (14 atoms, 40 k-points, 30 steps): 4.4 min on 16 vCPUs (Intel Xeon).", "Our DFT code, r²SCAN+rVV10 relaxation, 2 runs (14 atoms): 38 s (80 k-points, 3 steps) and 62 s (40 k-points, 8 steps) on 16 vCPUs (Intel Xeon).", "Our DFT code, r²SCAN+rVV10 single point with band energies, 2 runs (14 atoms, 120 k-points): 21 s (bands at 5 k-points) and 48 s (bands at 196 k-points) on 16 vCPUs (Intel Xeon).", "Our DFT code, r²SCAN+rVV10+SOC single point with band energies, 2 runs (14 atoms, 48 k-points): 88 s (bands at 11 k-points) and 7.8 min (with a search for the band edges over many further k-points) on 16 vCPUs (Intel Xeon).", "Together these used 4.9 vCPU-hours."]}}